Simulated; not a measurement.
{"formula": "CaMg2Au", "space_group": "Cmcm", "property": "orbital make-up of the electronic states", "method": {"name": "r²SCAN, with Löwdin's projections of the states", "program": "our DFT code", "known_error": "In our tests on 61 crystals, our DFT code and VASP agreed within 0.05 eV on a centre and 1 point on a share nine times in ten, but another choice of orbitals often changes a share by 10 to 60% of itself, and typically moves a centre by 0.1 eV, or by 0.3 for an early metal's d and 0.7 for a metal's p."}, "notes": ["Our DFT code projects the states on free atoms' orbitals, made orthogonal by Löwdin's method, and our own script averages over energy, so counts and shares are approximate.", "A shell's centre is the mean energy of the middle 80% of its filled states, over all its element's atoms, and its marks are the means around their 10% and 90% points. Its count includes its share of the bonds, so a formally empty shell has one too.", "Energies are from the Fermi level, and states are counted down to −12 eV. A shell may have gaps between its marks, so its centre is a mean and needn't be a level. Weight in a distant band can pull a mark far out, and the centre too.", "Densities of states are of both spins, and are converged to about 5%, except beside narrow peaks and in dips. Those at the Fermi level are averaged over about 0.1 eV, so beside a steep edge they take in its tail.", "The empty d shell of Ca is projected on for the shares, and not for the counts.", "The d shell of Ca is wide enough to take in part of the neighbours' states, so its weight at the Fermi level can be too high.", "These states are calculated without spin–orbit coupling, which would split Au 5d."], "caution": "Some of these results are doubtful; see the notes after them.", "values": {"filled_shells": {"Au 5d": {"electrons_per_atom": 9.8, "centre_eV": -5.08, "lower_mark_eV": -5.4, "upper_mark_eV": -4.8}}, "states_at_the_fermi_level_per_eV_per_atom": 0.46, "mean_states_per_eV_per_atom_in_ranges_from_the_fermi_level": {"−1.5 to 0 eV": 0.41, "−0.3 to 0 eV": 0.46, "0 to 0.3 eV": 0.46, "0 to 1.5 eV": 0.43}, "shares_at_the_fermi_level_percent": {"Ca 3d": 32, "Au 5d": 2, "the rest": 66}, "states_at_the_fermi_level_per_eV_per_atom_of_its_element": {"Ca 3d": 0.59, "Au 5d": 0.039}}, "structure": {"cell": {"a": 4.305, "b": 10.709, "c": 8.279}, "sites": [["Ca", "4c", 0, 0.057, 0.25], ["Mg", "8f", 0, 0.3457, 0.0561], ["Au", "4c", 0, 0.7691, 0.25]], "relaxed_in": "r²SCAN", "starting_structure": "a calculated one from the Materials Cloud three-dimensional crystals database, as copied in the data set Massive Atomic Diversity"}, "ground_state": {"method": "r²SCAN", "program": "our DFT code", "energy_above_hull_meV_per_atom": 0, "magnetic_order": "none"}, "notes_on_the_results": {"notes": ["Within 1.5 eV of the Fermi level the density of states, per eV and atom and averaged over about 0.1 eV, is highest (0.56) at −0.35 eV. It stays above half of that from −1.93 to +1.28 eV. Within 1.5 eV of the Fermi level it is lowest (0.27) at +1.35 eV.", "The rest of the states lies in shells that aren't named, such as most elements' outer s, or in no orbital, as between the atoms. At the Fermi level it is so large that the named shells are a poor description. Most metals' empty p shells aren't projected on, so their neighbours' counts and shares take in part of that weight."]}, "run_times": {"this_property": ["Our DFT code, r²SCAN single point with density of states, 2 runs (8 atoms, 405 k-points, 2,312-point k-mesh for the density of states): 13 to 23 s each on 16 vCPUs (AMD EPYC).", "Of these, the runs added for the analysis of the shells used 6.1 vCPU-minutes.", "Of these, the runs added for the analysis of the Fermi level used 3.5 vCPU-minutes."]}}